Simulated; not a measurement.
{"formula": "NiSn(PO4)2", "space_group": "P2_1/m", "property": "Mössbauer parameters", "of": {"nucleus": "119Sn"}, "method": {"name": "r²SCAN", "program": "dft", "known_error": "In our tests its isomer shifts missed 27 measured ones by 0.12 mm/s on average, and its splittings were typically a quarter off, and too large for tin(II)."}, "notes": ["Those differ slightly, which adds to the error of any difference between the runs, and can by itself fail a check.", "The parameters are for atoms at rest. Velocities are for the γ ray of 23.87 keV. They are calculated without the U, on the structure and in the magnetic order that r²SCAN+U gave. The splitting has the sign of eQVzz, for the excited level's tabulated quadrupole moment Q of −132 mb (Stone, IAEA, INDC(NDS)-0833, 2021).", "The hyperfine field rests on the calculated magnetic order, leaves out its orbital and dipolar parts, and isn't given as a value. At Sb in Pd₂MnSb it was 15% too large (Phys. Rev. C 13, OSTI 7362589).", "The isomer shift is against CaSnO₃ or SnO₂, from the density at the nucleus by a straight line that is fitted to the measured shifts of 27 sites. How well it ranks similar crystals hasn't been tested.", "Spin–orbit coupling is left out, which can move the gradients at and beside Sn. In our tests it moved some heavy elements' by next to nothing, and Bi's in Bi₂Se₃ by over half.", "The gradients are those of the magnetic state, whose order, uneven filling of the orbitals or slight distortion can give a site a gradient or an asymmetry that the structure's symmetry forbids.", "Where the asymmetry is near 1, the signs and Vzz's axis say little.", "The remaining notes are on the crystal's structure and ground state.", "In our tests on oxides of divalent Mn or Ni, the gap in r²SCAN with a U was mostly too narrow, by up to 1.8 eV.", "r²SCAN+U can choose the wrong magnetic order, or give one to a crystal that really has none."], "structure": {"cell": {"a": 4.856, "b": 5.828, "c": 9.839, "beta": 90.27}, "sites": [["Ni", "2e", 0.0725, 0.25, 0.2253], ["Sn", "2e", 0.4385, 0.25, 0.7258], ["P", "2e", 0.6142, 0.25, 0.4097], ["P", "2e", 0.8739, 0.25, 0.9144], ["O", "2e", 0.1822, 0.25, 0.8834], ["O", "2e", 0.309, 0.25, 0.3888], ["O", "2e", 0.6865, 0.25, 0.5618], ["O", "2e", 0.8291, 0.25, 0.0643], ["O", "4f", 0.2372, 0.5424, 0.6607], ["O", "4f", 0.2764, 0.5466, 0.1621]], "relaxed_in": "r²SCAN+U (U = 2.4 eV on Ni)", "starting_structure": "a calculated one from the Materials Project"}, "values": {"sites": {"Sn": {"isomer_shift_mm_per_s": -0.07, "quadrupole_splitting_mm_per_s": 0.69, "Vzz_1e21_V_per_m2": 7.18, "asymmetry": 1.0, "contact_hyperfine_field_T": null}}}, "ground_state": {"method": "r²SCAN+U", "program": "dft", "energy_above_hull_meV_per_atom": 33, "magnetic_order": "antiferromagnetic"}, "notes_on_the_results": {"notes": ["At Sn the asymmetry is so near 1 that the quadrupole splitting and Vzz have no sign.", "At Sn the calculation gives a contact hyperfine field of size 0.1 T.", "By Löwdin's projections, Sn's valence shell holds 0.78 s and 1.36 p electrons, of which the p orbital along the axis of Vzz holds 0.47 electrons, and the two across it 0.45 each on average. These counts move charge from anions to cations, so they compare only between sites with like neighbours, and to about 0.03 electron. In our tests an imbalance of under 0.2 electron followed the gradient poorly. In a few test crystals an s electron was worth about +3.6 mm/s of shift, and a p electron −0.4."]}, "run_times": {"this_property": ["r²SCAN single point, 2 runs (48 atoms, spin-polarised): 24 s (16 k-points) and 48 s (64 k-points) on 16 vCPUs (AMD EPYC).", "r²SCAN single point with electric field gradients (48 atoms, 64 k-points, spin-polarised): 58 s on 16 vCPUs (AMD EPYC).", "r²SCAN single point (48 atoms, 64 k-points, spin-polarised): 85 s on 16 vCPUs (AMD EPYC).", "Together these used 57 vCPU-minutes."]}}